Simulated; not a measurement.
{"formula": "Ag2HgSnTe4", "space_group": "I-42m", "property": "band gap", "method": {"name": "HSE06, without phonons or spin–orbit coupling, but for the values that name the coupling", "program": "dft", "known_error": "In our tests on 80 compounds of Cu or Ag, HSE06 missed the measured gap by 0.35 eV on average, and was usually too narrow."}, "notes": ["The change that spin–orbit coupling makes to the gap is from HSE06 made self-consistent with it.", "The remaining notes are on the crystal's structure and ground state.", "r²SCAN+rVV10 puts Cu's and Ag's filled d levels too high, so such a compound's gap is typically 0.6 to 1.1 eV too narrow, and can close."], "caution": "Some of these results are doubtful; see the notes after them.", "structure": {"cell": {"a": 6.433, "c": 12.883}, "sites": [["Ag", "4d", 0, 0.5, 0.25], ["Hg", "2a", 0, 0, 0], ["Sn", "2b", 0, 0, 0.5], ["Te", "8i", 0.2457, 0.2457, 0.3706]], "relaxed_in": "r²SCAN+rVV10", "starting_structure": "a calculated one, made by putting other elements into a structure from the Materials Project or the Crystallography Open Database and relaxing it with the learned potential PET-OMat"}, "values": {"band_gap_eV": 0.27, "gap_type": "direct", "valence_top_at": "Γ", "conduction_bottom_at": "Γ", "least_direct_gap_eV": 0.27, "band_gap_with_spin_orbit_eV": 0.0}, "ground_state": {"method": "r²SCAN+rVV10", "program": "dft", "energy_above_hull_meV_per_atom": 20, "band_gap_eV": 0.0, "band_gap_with_spin_orbit_eV": 0.0, "magnetic_order": "none"}, "notes_on_the_results": {"notes": ["With the coupling, any gap is under 0.05 eV."]}, "run_times": {"this_property": ["HSE06 single point with band energies, 6 runs (8 atoms): from 21 s (32 k-points, bands at 3 k-points) to 2.6 min (75 k-points, bands at 3 k-points) on 16 vCPUs, summing to 5.6 min.", "HSE06 single point, 2 runs (8 atoms): 31 s (75 k-points) and 32 s (32 k-points) on 16 vCPUs.", "HSE06+SOC single point with band energies, 4 runs (8 atoms, 75 k-points): from 3.4 min to 4.3 min (both of those: bands at 3 k-points) on 32 vCPUs (AMD EPYC), summing to 15 min.", "Together these used 9.8 vCPU-hours."]}}